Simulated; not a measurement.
{"formula": "HfCo2", "space_group": "Fd-3m", "property": "phonon-limited electrical resistivity", "method": {"name": "An attempt at harmonic phonons and their coupling to each spin's electrons by linear response in PBEsol, without spin–orbit coupling, and then at the Boltzmann equation with the spins held as they came out, whose result our own script scales to the converged plasma energies", "program": "dft"}, "notes": ["Magnons and disorder of the spins are left out. They add to the resistivity and mix the two spins' currents, the more so the nearer the ordering temperature is, which isn't calculated here.", "These numbers are for spins that are held in order, which can itself make directions differ. If the real crystal orders only below 300 K, or not at all, then at 300 K its current isn't polarised, and any disordered moments may scatter more than the phonons do.", "It's in PBEsol since we don't run r²SCAN's linear response on magnets.", "The remaining notes are on the crystal's structure and ground state.", "r²SCAN puts the magnetic metals Cr, Fe and Co too low in energy beside many of their compounds, so one that has been made can seem unstable, most of all where that element is among its competing phases.", "r²SCAN can give a metal moments that are too large, or that the real one lacks, and can choose the wrong order."], "caution": "Some of these results are doubtful; see the notes after them.", "structure": {"origin_choice": 2, "cell": {"a": 6.89}, "sites": [["Hf", "8a", 0.125, 0.125, 0.125], ["Co", "16d", 0.5, 0.5, 0.5]], "relaxed_in": "r²SCAN", "starting_structure": "a measured one from the Crystallography Open Database"}, "values": {"resistivity_300K_microohm_cm": null}, "ground_state": {"method": "r²SCAN", "program": "dft", "energy_above_hull_meV_per_atom": 22, "magnetic_order": "ferromagnetic"}, "notes_on_the_results": {"notes": ["No value is given. PBEsol loses or turns 86% of its moments, so the response would be of another state than the ground state's. Either state may be the real one.", "Its moments change by 100% with the smearing and k-points of the linear response, so they are too fragile for it. The run's numbers follow all the same. They may be far off.", "The DFT code relaxed the crystal again in PBEsol, starting from the ground state's magnetic order, where its volume is 5.0% smaller. The moments within its atoms' spheres are 86% below the ground state's, and its net moment is 0.33 μB per formula unit, against the ground state's 2.04. Linear response gave its harmonic phonons and their coupling to each spin's electrons, on a mesh that stands for a supercell 12 Å wide.", "With the spins held as they came out, the Boltzmann equation gives a perfect crystal 44.1 μΩ cm from phonons at 300 K. The mean free path, weighted by the current, is 2.03 nm. That is so short that a real crystal's resistivity would begin to saturate.", "Carriers, in PBEsol: those of each spin have a plasma energy of 2.72 eV and 0.74 states per eV per atom, with λ = 0.57 and λ_tr = 0.60. λ_tr counts each collision by how much it turns the current.", "The two spins conduct alike along every direction, so the current isn't polarised.", "By Drude's formula, the resistivity is scaled from the plasma energies on the Fermi surface's mesh to the converged ones. On half as many points along each axis of that mesh, it differs by 4%. For any spin that carries much of the current, the full mesh's density of states is within 3% of the converged one. The phonons' own mesh wasn't refined. At q = (0.5, 0.5, 0.5) in the reciprocal axes of the cell that is given, where a distortion would double the primitive cell, the phonons are merely interpolated, so an instability there could be missed.", "The remaining notes are on the crystal's structure and ground state.", "Learned potentials relaxed some other structures of this formula and put them higher, and DFT didn't calculate them, so one may still be lower."], "on_the_method": {"known_error": "It leaves out magnons and disorder of the spins, and in our tests it gave 0.24 to 0.79 times the measured resistivities of seven magnets that are ordered at 300 K, and Fe's current a polarisation of 21%, against 77% measured in a film (arXiv:2412.20531). Those runs had passed the checks that this one failed."}}, "run_times": {"this_property": ["PBEsol single point, 2 runs (6 atoms, spin-polarised): 6 s (5×5×5 k-mesh) and 13 s (11×11×11 k-mesh) on 4 vCPUs (AMD EPYC).", "PBEsol relaxation (6 atoms, 8×8×8 k-mesh, spin-polarised, 7 steps): 15 s on 4 vCPUs (AMD EPYC).", "PBEsol DFPT electron–phonon coupling with its ground state and Boltzmann resistivity (6 atoms, 432 k-points, 16-point q-mesh, 16,000-point fine k- and q-mesh, spin-polarised): 21 min on 60 vCPUs (Intel Xeon).", "Together these used 21 vCPU-hours."]}}